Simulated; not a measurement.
{"formula": "YThPd6", "space_group": "P4/mmm", "property": "optical response and colour of a metal", "method": {"name": "r²SCAN", "program": "dft", "known_error": "In our tests on 21 metals, its reflectance near 633 nm missed the measured one by 4 percentage points in the median, but by 19 to 28 in copper, TiN and AuAl₂, and in an earlier test by 38 in VN."}, "notes": ["The spectrum is that of independent particles, without local fields or spin–orbit coupling. The free electrons' damping isn't calculated, but taken as 0.1 eV. The transitions between bands are smeared by 0.1 eV, and their lifetimes, which would smooth peaks and dips, are left out.", "A reflectance is a flat surface's at normal incidence, and the colour is that of its mirror reflection in daylight. They and ε are means over polarisations. The film is free-standing and has that mean ε, and the sunlight is AM1.5G. The sphere is far smaller than the wavelength, and a value for a range is a mean over photon energy.", "The lowest plasmon is taken as the first energy at which ε₁ rises through zero with an ε₂ under 2, or under 5 if that zero is sharp. The strongest peak of energy loss can lie far higher."], "values": {"unscreened_plasma_energy_of_free_electrons_eV": 3.94, "least_unscreened_plasma_energy_over_polarisations_eV": 3.4, "polarisation_of_plasmon_and_onset": "across c", "lowest_plasmon_eV": 0.92, "interband_onset_eV": null, "width_of_clear_window_above_plasmon_eV": 0.49, "reflectance_percent": {"450 nm": 55, "550 nm": 53, "633 nm": 53, "650 nm": 53}, "permittivity_at_633_nm": {"ε1": 24, "ε2": 24}, "interband_ε2": {"0.5 eV": 7.7, "0.75 eV": 3.8, "1 eV": 1.7, "1.25 eV": 0.76, "1.5 eV": 1.8, "2 eV": 24, "3 eV": 25, "5 eV": 11}, "colour_CIELAB": {"L*": 78, "a*": 1, "b*": -3, "C*": 3}, "sunlight_absorbed_by_an_opaque_piece_percent": 52, "daylight_through_a_10_nm_film_percent": 16, "width_of_hyperbolic_range_eV": 0.0, "absorption_of_a_small_sphere_in_water_um2_per_um3": {"400 to 700 nm": 7.4, "700 to 1350 nm": 2.2}, "mean_interband_ε2_from_800_to_2500_nm": 2.6}, "structure": {"cell": {"a": 4.144, "c": 8.26}, "sites": [["Y", "1a", 0, 0, 0], ["Th", "1b", 0, 0, 0.5], ["Pd", "1c", 0.5, 0.5, 0], ["Pd", "1d", 0.5, 0.5, 0.5], ["Pd", "4i", 0, 0.5, 0.2488]], "relaxed_in": "r²SCAN", "starting_structure": "a calculated one from the Alexandria database"}, "ground_state": {"method": "r²SCAN", "program": "dft", "energy_above_hull_meV_per_atom": 0, "magnetic_order": "none"}, "notes_on_the_results": {"notes": ["The free electrons' plasma energy is 3.94 eV (4.2 across c and 3.4 along c). The plasmon is given for light polarised across c, where the crystal conducts best. With the transitions between bands, the lowest plasmon lies at 0.92 eV, where that polarisation's ε₁ rises through zero and ε₂, with the free electrons' part, is 2.8. With such a loss a zero counts only if its width is under a fifth of its energy, and this one's width is 0.11 eV, which depends on the assumed damping. By axis, the lowest plasmons are: 0.92 eV across c and none under 8 eV (a zero at 0.96 eV is too damped) along c.", "Up to 8 eV, the mean ε₂ of the transitions between bands has a local peak of 28 at 2.6 eV. For light polarised across c, the ε₂ of the transitions between bands is already over 1 at 0.3 eV, the lowest energy that is looked at, so no onset is given. But it falls under 1 higher up. Counting only energies below 5 eV, it stays there longest from 0.54 eV, and that stretch ends at 1.41 eV. It stays under 1 from the plasmon up to 1.41 eV, which is a clear window of 0.49 eV.", "Between 0.5 and 5 eV, a small sphere of it in water absorbs with its most prominent peak at 0.86 eV, where its cross-section for each volume is 21 μm² per μm³ and ε is −3.2 + 3.4i for the polarisation that absorbs most. By 5 eV that cross-section has risen further, to 48. The sphere's plasmon needs ε₁ near −3.5 and a small ε₂.", "From 3.86 eV to 4.09 eV, ε₁ is negative for one polarisation and positive for another, and that is the widest of several such stretches. But to count as hyperbolic it has to be larger in size than ε₂ in both, and no such range is 0.05 eV wide. Within that stretch it comes nearest at 4.03 eV, where ε is 1.3 + 16i across c and −1.1 + 15i along c."]}, "run_times": {"this_property": ["r²SCAN single point with independent-particle optics (8 atoms, 432 k-points, 156 bands, k·p interpolation between the k-points): 3.0 min on 4 vCPUs (Intel Xeon)."]}}